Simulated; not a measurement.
{"formula": "La4Si2O7S3", "space_group": "I4_1/amd", "property": "point defect", "of": {"defect": "S on O's site", "site": ["O", "8e", 0, 0.25, 0.1435]}, "method": {"name": "HSE06 supercell at one k-point, with the atoms held where r²SCAN left them after a search in PBEsol, and corrected for its size", "program": "VASP 6.6.1, with our DFT code for the band gap and the permittivities, and pydefect 0.10.1 for the correction"}, "notes": ["VASP then ran HSE06 on six of the defect's structures and on the perfect cell, with the atoms held. Those are the states that were stable in r²SCAN or might become so, and the hybrid hasn't tested any other charge. The valence-band top is the perfect cell's highest level, moved by r²SCAN's step from its k-point to the true top, and the gap of 3.7 eV is HSE06's by our DFT code.", "An electron that might trap itself beside it wasn't sought.", "The remaining notes are on the crystal's structure and ground state.", "The gap in r²SCAN is typically 20 to 30% too narrow, by our tests."], "caution": "Some of these results are doubtful; see the notes after them.", "structure": {"origin_choice": 2, "cell": {"a": 12.159, "c": 14.443}, "sites": [["La", "16g", 0.1709, 0.4209, 0.875], ["La", "16h", 0, 0.0124, 0.3424], ["Si", "16h", 0, 0.1266, 0.0977], ["O", "8e", 0, 0.25, 0.1435], ["O", "16h", 0, 0.0264, 0.1742], ["O", "32i", 0.1164, 0.11, 0.044], ["S", "4a", 0, 0.75, 0.125], ["S", "4b", 0, 0.25, 0.375], ["S", "16f", 0.3506, 0, 0]], "relaxed_in": "r²SCAN", "starting_structure": "a measured one from the Crystallography Open Database"}, "values": {"stable_charges": null, "transition_levels": null}, "ground_state": {"method": "r²SCAN", "program": "our DFT code", "energy_above_hull_meV_per_atom": 0, "magnetic_order": "none"}, "notes_on_the_results": {"notes": ["Charges from +2 to −2 were calculated, in a supercell of 64 atoms whose images lie 11.2 Å apart. There, at one mean-value k-point, away from Γ, VASP relaxed 18 defect structures with PBEsol, and then, with r²SCAN, the best at each charge that the defect held. A relaxation stops, often at its first step in the second functional, once it is predicted to gain under 4 meV more in the first or 8 meV in the second, and that gain is counted. One that runs out of steps may have up to 50 meV left. The size correction (after Kumagai and Oba) uses a static permittivity of 17.3 to 18.4 by axis. Of three sites it is on the one that is lowest at a charge of 0, by 0.18 and 0.54 eV in PBEsol. Its other charges were started only there, and on another site its levels may differ.", "Its levels in HSE06 aren't settled, since the study in r²SCAN, with self-interaction taken out, traps a hole on it, and the hybrid binds it less than that study does, and by under 0.6 eV if at all, on a structure from that study.", "Counting from the valence-band top, the study from r²SCAN's energies, in the same gap, has (+1/0) at 0.82 eV; (0/−2) at 3.63 eV. That study's energy at a charge of +1 isn't plain r²SCAN's, whose self-interaction tends to spread a carrier. The trapped hole's energy is taken from its orbital, as calculated in the same structure without that carrier. Not all of that study's levels are settled.", "These further numbers aren't settled. By HSE06's own states, at +2, +1, 0, −1 and −2, (+2/+1) lies 0.42 eV above the valence-band top, (+1/0) lies 0.48 eV above the valence-band top and (0/−2) lies 0.03 eV below the conduction-band bottom."], "on_the_method": {"known_error": "This sort of defect wasn't checked systematically, but donors' levels deeper than 0.1 eV were 0.3 eV from measured ones on average, and anion vacancies' 0.5 eV."}}, "run_times": {"this_property": ["Our DFT code, r²SCAN single point (64 atoms, 2×2×2 k-mesh): 18 s on 4 vCPUs (AMD EPYC 9R45).", "Our DFT code, HSE06 single point with band energies (64 atoms, 2×2×2 k-mesh, bands at 1 k-point): 7.5 min on 32 vCPUs (Intel Xeon).", "Our DFT code, r²SCAN single point with band energies (64 atoms, 16 k-points, bands at 4 k-points): 15 s on 16 vCPUs (Intel Xeon).", "Our DFT code, r²SCAN DFPT Γ-point phonons, permittivity and Born charges with their ground state (64 atoms, 16 k-points, further k-points of its own for the field's response): 5.3 min on 16 vCPUs (AMD EPYC).", "pydefect, finite-size charge corrections, 28 runs: 2 to 4 s each on 4 vCPUs, summing to 63 s.", "Its runs, timed or not, include those on the perfect crystal, and the semilocal search for the defect's structures."]}}